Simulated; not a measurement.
{"step": "MoO2Cl2* + AlH2* → AlH2Cl* + MoO2Cl*", "face": "Mo(110)", "about": "Part of a network of reactions for the thermal atomic layer deposition of Mo on itself. The slab was cut from the crystal at rev-vdW-DF2's lattice (a = 3.149 Å), and is 6.7 Å thick, with its lowest 50% of atoms held. In rev-vdW-DF2's tests of this slab with Cl, CO and an adatom, a finer k-mesh than the energies' moved an energy of adsorption by up to 0.03 eV (1.5%), a wider cell (where the site was the same) by 0.02 eV (0.8%), and more held layers by 0.02 eV (0.9%), where the percentages are of those energies' mean size. ", "method": "Plane-wave PAW DFT in our DFT code. rev-vdW-DF2 made the structures and vibrations, from starts that learned potentials proposed, and r²SCAN+rVV10, optB88-vdW and RPBE are single points on those structures. optB88-vdW is close kin to rev-vdW-DF2, so their agreement shows little, and RPBE has no dispersion, so it binds large fragments too weakly. A star marks what is adsorbed. Each fragment is alone in its cell on a clean face, where a film that grows is crowded and rough. Energies are electronic, with no zero-point energy unless they say so. The slab is Mo64, with its lowest 32 atoms held, in a cell of 1.12 nm² by 22.5 Å, with a dipole correction. Its k-mesh is 2×2 shifted for structures and 3×3 for energies, which are extrapolated from a Gaussian smearing of 0.2 eV. Each energy had a search for lower electronic states. rev-vdW-DF2's also tested for a magnet, and the other methods have spin only where it found one. Wavenumbers are with the slab held still, so by the reduced mass the stretch of a bond to one of its atoms is too low, by up to about half where that atom is much the lighter. Reactants and products are each at their lowest found, and apart, from runs that aren't among those timed here. For a metal complex that any cycle doses, a whole silane, H2, O2, O3 and N2O, that is only among the forms in which it lands from the gas. Atoms count as bonded within 1.22 times the sum of their covalent radii plus 0.1 Å, and hollows of different stacking aren't told apart.", "search": "The learned potential PET-MAD began 36 scans and 80 guesses with the bonds half made, and refined the lowest, which it also tried at 24 other places. Another learned potential climbed from 32 copies of the lowest tops. DFT tried 2 of the lowest paths, and a lower one may exist. Moves between sites and conformers are taken to be faster than the step. One calculator jumped between all these structures, which is the likely cause of any warning on its trajectory's energy.", "known_errors": ["Against 15 barriers of small molecules on Ru, Rh, Ir and NiAl, derived from measurements (three are those of functionals that match molecular beams, one of them RPBE), the mean absolute error was 0.41 eV (46% of the mean size) in rev-vdW-DF2, 0.50 (55%) in r²SCAN+rVV10, 0.35 (39%) in optB88-vdW and 0.16 (18%) in RPBE. On average rev-vdW-DF2 put the 7 from the gas 0.56 eV (77%) too low, the 5 splittings on the surface 0.29 eV (31%) too low and the 3 recombinations 0.28 eV (22%) too high. In rev-vdW-DF2, 29 differences between them of over 0.2 eV (0.87 on average) were 58% off, and 86% had the right sign. So rev-vdW-DF2 missed our pass mark (0.2 eV and 25%, with differences under 50% off and 85% right in sign). RPBE met it. Trends between faces are barely tested. No measured case had a halogen, a precursor or a large ligand, or was on Mo or a silicide.", "In all 26 whole reactions that were checked against tabulated enthalpies (of metal halides, carbonyls and RuO₄), all four methods put the way from the gaseous precursor to the film too far uphill, by a mean 1.6 to 1.9 eV a molecule (47% to 57% of the mean size). Their spread doesn't show this error, and how it's shared among the steps is unknown.", "A random 162 steps were searched again on PET-MAD alone, about three times as hard and from another seed. In rev-vdW-DF2 its top was over 0.1 eV lower (about 14% of a typical barrier) in 24, and that much higher in 11. Only 10 of the lower ones were converged saddles that lead to the products, and those were at most 0.5 eV lower.", "As a test of the program alone, VASP made r²SCAN+rVV10 single points on the same structures for 1099 steps of smaller fragments without spin. Its barriers differed from our DFT code's by a mean 0.004 eV (0.6% of their mean size), and by at most 0.03."], "outcome": "On the lowest proposed path DFT couldn't converge this step's saddle, so the barrier is only an estimate, which may be too high or too low. The top is no stationary point: DFT relaxed it with its reacting coordinates held where PET-MAD's path was highest, and with springs on any other bond within the adsorbate that was about to part. ", "reaction_energy_eV": {"rev-vdW-DF2": -0.16, "r²SCAN+rVV10": -0.22, "optB88-vdW": -0.21, "RPBE": -0.56, "range": "0.40 eV, 139% of their mean size (0.06 eV without RPBE)", "signs": "agree"}, "in_rev-vdW-DF2": {"apart": {"MoO2Cl2*": "Mo to 4 Mo; Cl to 3 Mo; Cl to 2 Mo; O to 3 Mo; O to 2 Mo", "AlH2*": "Al to 4 Mo; H to 1 Mo", "AlH2Cl*": "Al to 3 Mo; H to 1 Mo (×2)", "MoO2Cl*": "Mo to 4 Mo; Cl to 1 Mo; O to 3 Mo (×2)"}, "at_the_top": {"bonds_to_the_slab_Å": {"Mo1–Mo(s)": [2.42, 2.47, 2.65, 2.97], "Cl2–Mo(s)": [2.52, 2.87], "Cl3–Mo(s)": [2.57], "O4–Mo(s)": [2.05, 2.1, 2.17], "O5–Mo(s)": [2.11, 2.14, 2.23], "Al6–Mo(s)": [2.6, 2.79, 2.84], "H8–Mo(s)": [1.83]}, "own_bonds_Å": {"Mo1–Cl3": 2.56, "Mo1–O4": 2.23, "Mo1–O5": 2.13, "Cl2–Al6": 2.65, "Al6–H7": 1.58, "Al6–H8": 1.89}, "bader_charge_e": -2.43, "bader_charges_e": {"Mo1": 0.79, "Cl2": -0.66, "Cl3": -0.59, "O4": -1.09, "O5": -1.12, "Al6": 1.48, "H7": -0.67, "H8": -0.57}, "work_function_eV": {"clean": 4.84, "with_it": 4.91}, "d_band_centre_of_the_bonded_atoms_when_clean_eV": -0.21, "largest_move_of_a_slab_atom_Å": 0.21, "wavenumbers_cm-1": "57i 40 79 85 104 129 136 145 217 226 229 252 281 292 334 347 387 446 462 469 493 778 1490 1887", "structure_Å": "Mo1 0.00 0.00 1.82; Cl2 2.86 1.46 2.32; Cl3 -2.27 0.81 2.66; O4 -0.11 2.18 1.36; O5 0.48 -2.05 1.46; Al6 5.09 0.03 2.18; H7 5.30 0.03 3.75; H8 3.81 -1.26 1.66; Mo(s) -1.69 1.25 0.20; Mo(s) -0.85 -1.33 -0.01; Mo(s) 1.17 1.21 0.01; Mo(s) 2.00 -1.38 0.11; Mo(s) 3.85 1.28 0.02; Mo(s) 0.14 3.78 0.12; Mo(s) 0.22 -3.83 0.14; Mo(s) 4.67 -1.41 0.05; Mo(s) 6.53 1.24 0.05"}}, "run_times": ["a search for a fragment's poses with the learned potential PET-MAD (69 atoms): 303 s on 16 vCPUs (AMD EPYC).", "a search for a step's saddles with the learned potential PET-MAD (72 atoms): 1,939 s on 16 vCPUs (Intel Xeon).", "rev-vdW-DF2 search for a saddle and its ends in our DFT code, with the learned potential PET-MAD choosing the steps (72 atoms): 2,166 s on 16 vCPUs (AMD EPYC).", "rev-vdW-DF2 relaxation of a slab in our DFT code (64 atoms): 29 s on 16 vCPUs (AMD EPYC).", "rev-vdW-DF2 single point on a slab in our DFT code, with a search for lower electronic states, 3 runs (64 to 72 atoms): 19 to 294 s each on 16 vCPUs (AMD EPYC, Intel Xeon).", "r²SCAN+rVV10 single point on a slab in our DFT code, with a search for lower electronic states, 2 runs (64 to 72 atoms): 123 to 198 s each on 16 vCPUs (AMD EPYC, Intel Xeon).", "optB88-vdW single point on a slab in our DFT code, with a search for lower electronic states, 2 runs (64 to 72 atoms): 37 to 45 s each on 16 vCPUs (AMD EPYC).", "RPBE single point on a slab in our DFT code, with a search for lower electronic states, 2 runs (64 to 72 atoms): 32 to 89 s each on 16 vCPUs (AMD EPYC, Intel Xeon).", "searches for saddles and their ends with a learned potential, and not DFT (72 atoms): 21 s on one shared H100.", "rev-vdW-DF2 force constants of an adsorbate by finite differences in our DFT code, 2 runs (72 atoms): 303 to 381 s each on 16 vCPUs (AMD EPYC)."]}